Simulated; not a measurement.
{"material": "amorphous Sc₀.₈Ga₀.₂O₁.₅ on GaN", "family": "amorphous insulators on GaN and silicon carbide", "design": {"channel": "GaN", "host": "Sc", "guest": "Ga", "share": 0.2, "nitrogen": 0}, "what": "one cell of amorphous Sc₀.₈Ga₀.₂O₁.₅", "formula": "Ga9Sc35O66", "method": "Quenched from the melt with the learned potential PET-MAD, which also gave the vibrations, and relaxed with its cell in r²SCAN (our DFT code). The gap with vibrations is from one snapshot, so its difference from the gap at rest is noisy. A gap is at Γ. It passes over one filled level for every 20 anions, and up to as many empty ones that are spread over fewer than ten atoms. Our DFT code is version 0.2.0, and VASP is version 6.6.1, in our patched build r10. PET-MAD gives forces in two ways, as the gradient of its energy and by a quicker direct prediction, which needn't agree with it. This cell was quenched with the gradient, and the glasses in the method's own check against measurements with the direct forces. The optical permittivity is from r²SCAN in VASP.", "check_against_measurements": {"summary": "Barriers for holes were compared with 18 photoemission values from three groups, mostly of simple oxides on GaN. A change of insulator within one group's values was 0.63 eV off, against 1.03 eV for predicting no change, but among the metal oxides alone it was hardly better than predicting no change. Barriers for electrons failed the same check (1.6 eV off, no better than no change), and oxynitrides, the interface's own dipole and the other properties are unchecked.", "properties": {"barrier for holes": {"bar": "missed, with an error in a change of 0.63 eV, where 0.5 was allowed and predicting no change gives 1.03", "least_change_taken_as_resolved": "0.65 eV"}}, "failed": {"barrier for electrons": "an error in a change of 1.63 eV, against a bar of 0.50 and 1.60 for predicting no change"}}, "known_limit": "Against 12 measured cases on GaN and SiC, ten of this method's conduction edges were within about 0.8 eV, as often high as low. MgO's was about 3 eV too low, and that of an oxide of Al and Ti 1.5 eV too high. So a change in the barrier for electrons between insulators was no better than predicting none.", "caveats": ["By our own rule, a cell is partly crystallised if its cations' strongest Bragg peak is over half a perfect crystal's. Glassy ones have 0.15 to 0.4 of it, and some lie between.", "The hybrid's gaps of these glasses can miss those of real films by about 2 eV either way. Silica's is 9.9 eV against a measured 8.9 (Afanas'ev and Stesmans, 2000), and MgO's barriers on GaN are 2.3 eV for holes and 0.1 for electrons, against a measured 1.2 and 2.8 (Supardan and colleagues, 2019)."], "quench_ps": 14.1, "partly_crystallised": false, "density_g_cm3": 3.76, "optical_permittivity_zz": 3.871, "gap_ev": {"r2scan": 4.106, "hse06": 5.177, "dielectric_dependent_pbe0": 6.0, "dielectric_dependent_pbe0_with_vibrations": 5.697}, "cations": {"Ga": {"anions_around": 4.222, "median_bond_angstrom": 1.854}, "Sc": {"anions_around": 5.6, "median_bond_angstrom": 2.103}}, "largest_force_left_ev_angstrom": 0.032, "structure_from_learned_potential": {"lattice_angstrom": [[11.326, 0.0, 0.0], [0.0, 11.326, 0.0], [0.0, 0.0, 11.326]], "sites_fractional": [["Ga", 0.3587, 0.4489, 0.2927], ["O", 0.6217, 0.3743, 0.5802], ["O", 0.2218, 0.0093, 0.2149], ["Sc", 0.6154, 0.4694, 0.4095], ["O", 0.6273, 0.2809, 0.3657], ["Sc", 0.1275, 0.1122, 0.3941], ["O", 0.1423, 0.9058, 0.8559], ["O", 0.0571, 0.6469, 0.4704], ["Sc", 0.1171, 0.9446, 0.6751], ["O", 0.1216, 0.6421, 0.7862], ["O", 0.7493, 0.4681, 0.2949], ["O", 0.3997, 0.2783, 0.6491], ["O", 0.1639, 0.277, 0.7649], ["Sc", 0.6281, 0.716, 0.5386], ["O", 0.9238, 0.2629, 0.8451], ["Sc", 0.1747, 0.6561, 0.6112], ["Sc", 0.7994, 0.3604, 0.954], ["Sc", 0.8719, 0.56, 0.1913], ["Sc", 0.7293, 0.3088, 0.222], ["O", 0.5509, 0.9298, 0.8593], ["Sc", 0.2573, 0.1823, 0.6269], ["O", 0.427, 0.3746, 0.4195], ["O", 0.0662, 0.4666, 0.6393], ["Sc", 0.7033, 0.5117, 0.697], ["O", 0.541, 0.439, 0.7717], ["Sc", 0.1975, 0.5216, 0.0502], ["O", 0.5004, 0.5327, 0.2551], ["Sc", 0.0842, 0.2637, 0.9215], ["O", 0.4413, 0.2149, 0.1842], ["Sc", 0.4478, 0.5693, 0.8467], ["O", 0.1248, 0.7824, 0.2779], ["O", 0.5047, 0.6224, 0.0039], ["Sc", 0.7007, 0.9933, 0.0582], ["Sc", 0.435, 0.6923, 0.3496], ["Sc", 0.0396, 0.7454, 0.1147], ["O", 0.5117, 0.8552, 0.6115], ["Ga", 0.523, 0.8034, 0.7652], ["Ga", 0.9589, 0.9283, 0.8918], ["O", 0.8587, 0.3545, 0.5812], ["O", 0.187, 0.1592, 0.0174], ["O", 0.9727, 0.036, 0.7566], ["O", 0.7374, 0.0673, 0.4478], ["Ga", 0.2169, 0.7595, 0.859], ["O", 0.7178, 0.6361, 0.1405], ["O", 0.8759, 0.6204, 0.6759], ["Sc", 0.9984, 0.8114, 0.3988], ["Ga", 0.9762, 0.3281, 0.2675], ["O", 0.7441, 0.848, 0.5941], ["O", 0.287, 0.1879, 0.3651], ["O", 0.2689, 0.3982, 0.1688], ["Ga", 0.1176, 0.5776, 0.3332], ["Ga", 0.5895, 0.5449, 0.1156], ["O", 0.3112, 0.0395, 0.7183], ["Sc", 0.6333, 0.9962, 0.5655], ["O", 0.7912, 0.9444, 0.1984], ["O", 0.4989, 0.5915, 0.4943], ["Sc", 0.1932, 0.4625, 0.7815], ["O", 0.0743, 0.5693, 0.1782], ["O", 0.6781, 0.159, 0.1186], ["O", 0.0163, 0.9109, 0.0472], ["O", 0.0844, 0.4384, 0.9361], ["Sc", 0.9217, 0.52, 0.5272], ["Sc", 0.7375, 0.2445, 0.5037], ["O", 0.9928, 0.9884, 0.3757], ["O", 0.1889, 0.7057, 0.0149], ["O", 0.3845, 0.7466, 0.8479], ["Sc", 0.2594, 0.2091, 0.1859], ["O", 0.5984, 0.6619, 0.7298], ["Sc", 0.4605, 0.1972, 0.373], ["Sc", 0.4044, 0.0299, 0.8656], ["O", 0.3117, 0.5423, 0.6706], ["O", 0.6009, 0.8563, 0.1029], ["O", 0.4796, 0.0624, 0.4938], ["O", 0.3447, 0.9415, 0.0034], ["O", 0.9028, 0.7904, 0.8266], ["Sc", 0.1788, 0.9863, 0.0392], ["O", 0.6032, 0.7649, 0.3681], ["Sc", 0.8123, 0.1275, 0.8001], ["Ga", 0.2671, 0.8639, 0.2695], ["O", 0.086, 0.218, 0.2459], ["Sc", 0.8474, 0.0567, 0.3173], ["O", 0.3753, 0.7658, 0.1927], ["Sc", 0.5431, 0.243, 0.0413], ["O", 0.3098, 0.4882, 0.913], ["O", 0.6913, 0.2468, 0.8776], ["O", 0.2003, 0.0196, 0.5306], ["O", 0.9934, 0.4599, 0.3599], ["Sc", 0.0098, 0.3022, 0.6582], ["O", 0.734, 0.5715, 0.5173], ["O", 0.6841, 0.1412, 0.6639], ["Sc", 0.9404, 0.6133, 0.8567], ["O", 0.6392, 0.3935, 0.0718], ["O", 0.8905, 0.7244, 0.2803], ["O", 0.7995, 0.4944, 0.8508], ["O", 0.8868, 0.369, 0.1259], ["Sc", 0.3562, 0.9308, 0.5549], ["O", 0.8554, 0.2356, 0.3339], ["O", 0.0969, 0.2199, 0.5368], ["Ga", 0.8738, 0.7861, 0.666], ["O", 0.2766, 0.5725, 0.3644], ["O", 0.3393, 0.8317, 0.412], ["Sc", 0.4506, 0.7976, 0.0374], ["O", 0.2423, 0.8091, 0.6506], ["O", 0.4661, 0.1895, 0.8915], ["O", 0.8136, 0.0089, 0.9264], ["Sc", 0.436, 0.4418, 0.59], ["O", 0.9262, 0.6419, 0.0277], ["Sc", 0.5568, 0.2627, 0.7476], ["Sc", 0.713, 0.7855, 0.231], ["O", 0.0053, 0.8368, 0.5853]]}, "structure_after_r2scan": {"lattice_angstrom": [[11.333, 0.063, 0.024], [0.063, 11.414, -0.07], [0.024, -0.07, 11.12]], "sites_fractional": [["Ga", 0.3598, 0.4501, 0.2917], ["O", 0.6231, 0.3709, 0.5795], ["O", 0.2199, 0.0065, 0.2271], ["Sc", 0.6175, 0.4668, 0.409], ["O", 0.6279, 0.2799, 0.3622], ["Sc", 0.1277, 0.104, 0.3889], ["O", 0.1401, 0.9125, 0.8604], ["O", 0.0541, 0.6453, 0.4713], ["Sc", 0.1165, 0.9506, 0.6766], ["O", 0.1223, 0.6436, 0.7838], ["O", 0.7513, 0.4646, 0.2932], ["O", 0.4003, 0.2793, 0.6446], ["O", 0.1657, 0.2785, 0.7641], ["Sc", 0.6313, 0.7148, 0.5417], ["O", 0.927, 0.2608, 0.8461], ["Sc", 0.1767, 0.6622, 0.6086], ["Sc", 0.8023, 0.3608, 0.951], ["Sc", 0.8736, 0.5602, 0.1915], ["Sc", 0.7308, 0.3058, 0.2184], ["O", 0.5551, 0.9338, 0.8711], ["Sc", 0.2591, 0.1827, 0.6194], ["O", 0.4297, 0.3752, 0.417], ["O", 0.0623, 0.4638, 0.6408], ["Sc", 0.7028, 0.5101, 0.698], ["O", 0.5394, 0.4416, 0.7699], ["Sc", 0.1976, 0.529, 0.0477], ["O", 0.5008, 0.5325, 0.2555], ["Sc", 0.0869, 0.2683, 0.9241], ["O", 0.4411, 0.2152, 0.1833], ["Sc", 0.4458, 0.5732, 0.845], ["O", 0.1213, 0.7829, 0.2808], ["O", 0.5017, 0.6219, 0.0064], ["Sc", 0.6876, 0.9867, 0.0503], ["Sc", 0.4348, 0.6895, 0.3546], ["Sc", 0.0364, 0.749, 0.1155], ["O", 0.5169, 0.8583, 0.6186], ["Ga", 0.5307, 0.8066, 0.7741], ["Ga", 0.9588, 0.9316, 0.8955], ["O", 0.8586, 0.3527, 0.5802], ["O", 0.1889, 0.1601, 0.0189], ["O", 0.9706, 0.0366, 0.7551], ["O", 0.7352, 0.0657, 0.436], ["Ga", 0.2173, 0.7663, 0.8516], ["O", 0.7177, 0.6336, 0.1402], ["O", 0.8772, 0.6241, 0.6748], ["Sc", 0.9932, 0.8117, 0.4009], ["Ga", 0.9764, 0.3248, 0.2664], ["O", 0.7504, 0.8469, 0.5876], ["O", 0.2869, 0.1923, 0.3706], ["O", 0.2677, 0.4, 0.1675], ["Ga", 0.1176, 0.5741, 0.3346], ["Ga", 0.5907, 0.5442, 0.1143], ["O", 0.3128, 0.0425, 0.718], ["Sc", 0.6361, 0.9942, 0.5573], ["O", 0.7862, 0.9394, 0.1886], ["O", 0.5019, 0.5908, 0.4983], ["Sc", 0.1921, 0.4634, 0.7771], ["O", 0.0742, 0.5736, 0.1781], ["O", 0.677, 0.1553, 0.1146], ["O", 0.0142, 0.9161, 0.054], ["O", 0.0844, 0.4434, 0.9341], ["Sc", 0.922, 0.5172, 0.5282], ["Sc", 0.74, 0.2414, 0.5], ["O", 0.9881, 0.9869, 0.3737], ["O", 0.1876, 0.7113, 0.0119], ["O", 0.3883, 0.7517, 0.8509], ["Sc", 0.2602, 0.2158, 0.1875], ["O", 0.6024, 0.6646, 0.734], ["Sc", 0.4616, 0.1971, 0.3719], ["Sc", 0.4033, 0.0316, 0.8692], ["O", 0.3105, 0.5451, 0.6671], ["O", 0.5922, 0.8519, 0.108], ["O", 0.4788, 0.0579, 0.4907], ["O", 0.3432, 0.9446, 0.0083], ["O", 0.9058, 0.7928, 0.8303], ["Sc", 0.1771, 0.9886, 0.0464], ["O", 0.5995, 0.7655, 0.3713], ["Sc", 0.8121, 0.1268, 0.7991], ["Ga", 0.2634, 0.86, 0.2786], ["O", 0.0858, 0.2138, 0.244], ["Sc", 0.8473, 0.0547, 0.3032], ["O", 0.3694, 0.7619, 0.1985], ["Sc", 0.5455, 0.2441, 0.0383], ["O", 0.3096, 0.4914, 0.9106], ["O", 0.6919, 0.2503, 0.8731], ["O", 0.2031, 0.0155, 0.5273], ["O", 0.9942, 0.4576, 0.3573], ["Sc", 0.0087, 0.2999, 0.6592], ["O", 0.7339, 0.5675, 0.5182], ["O", 0.6847, 0.1387, 0.6588], ["Sc", 0.9429, 0.6135, 0.8548], ["O", 0.64, 0.3928, 0.0709], ["O", 0.8875, 0.7243, 0.2813], ["O", 0.8039, 0.4934, 0.8479], ["O", 0.8905, 0.3651, 0.1217], ["Sc", 0.36, 0.9309, 0.5602], ["O", 0.8564, 0.2328, 0.3312], ["O", 0.0951, 0.2129, 0.537], ["Ga", 0.8774, 0.7877, 0.6676], ["O", 0.2758, 0.5703, 0.3689], ["O", 0.3319, 0.8211, 0.4238], ["Sc", 0.4428, 0.7957, 0.0415], ["O", 0.2428, 0.8115, 0.6655], ["O", 0.468, 0.1889, 0.8885], ["O", 0.8113, 0.0101, 0.9262], ["Sc", 0.4362, 0.4428, 0.5889], ["O", 0.9264, 0.6433, 0.0284], ["Sc", 0.5579, 0.2638, 0.7421], ["Sc", 0.7097, 0.7848, 0.23], ["O", 0.0115, 0.8358, 0.5885]]}, "run_times": ["r²SCAN and HSE06 on the channel's crystal in our DFT code (4 atoms): 11 s on 16 vCPUs (Intel Xeon).", "melt and quench of the insulator on the channel with PET-MAD, 10 runs (292 atoms): 1,107 to 1,439 s each on 16 vCPUs (AMD EPYC).", "r²SCAN relaxation of the stack in our DFT code, 10 runs (382 atoms): 378 to 1,199 s each on 16 vCPUs (Intel Xeon).", "melt, quench and vibrations of the glass with PET-MAD, on its energy's gradient, 6 runs (110 atoms): 4,109 to 4,244 s each on 4 vCPUs (AMD EPYC).", "r²SCAN relaxation of the glass in our DFT code, 6 runs (110 atoms): 87 to 909 s each on 16 vCPUs (AMD EPYC, Intel Xeon).", "levels of the glass in our DFT code, once with HSE06 and twice with dielectric-dependent PBE0, 6 runs (110 atoms): 271 to 632 s each on 16 vCPUs (AMD EPYC)."]}